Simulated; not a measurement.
{"formula": "Al2O3", "space_group": "R-3c", "property": "point defect", "of": {"defect": "interstitial Co"}, "method": {"name": "HSE06 supercell at one k-point, with the atoms relaxed from where r²SCAN left them after a search in PBEsol, and corrected for its size", "program": "VASP 6.6.1, with our DFT code for the band gap and the permittivities, and pydefect 0.10.1 for the correction", "known_error": "Twelve levels of V to Ni in five semiconductors, none an oxide or halide, lay 0.2 eV too near the valence band on average and up to 0.75; those tests had no relaxation in the hybrid. This method failed a later check on impurities of many sorts, though it would have passed without the cases in Ge. It missed 11 of 52 measured levels, and we allowed at most a fifth. With each missed one put at a band edge, it was off by 17% of the gap on average, and a guess of mid-gap by 24%. That leaves out 54 more, which it hadn't settled or hadn't been run for. Of the 33 in hosts other than Ge it missed 2, and was off by 9%, against that guess's 24%."}, "notes": ["Charges from +4 to −3 were calculated, in a supercell of 80 atoms whose images lie 9.5 Å apart. There, at one mean-value k-point, away from Γ, VASP relaxed 29 defect structures with PBEsol, and then, with r²SCAN, the best at each charge that the defect held. A relaxation stops, often at its first step in the second functional, once it is predicted to gain under 4 meV more in the first or 8 meV in the second, and that gain is counted. One that runs out of steps may have up to 50 meV left. The size correction (after Kumagai and Oba) uses a static permittivity of 9.3 to 11.3 by axis.", "VASP then relaxed the perfect cell and eight of the defect's structures in HSE06, on the same lattice. The perfect cell's atoms hardly moved. The valence-band top is the perfect cell's highest level, moved by r²SCAN's step from its k-point to the true top, and the gap of 8.1 eV is HSE06's by our DFT code.", "Only its likeliest places were calculated, so a lower one may have been missed. Only the nearest neighbours are listed, so longer bonds may be left out.", "The remaining notes are on the crystal's structure and ground state.", "The gap in r²SCAN is typically 20 to 30% too narrow, by our tests."], "caution": "Some of these results are doubtful; see the notes after them.", "structure": {"cell": {"a": 4.759, "c": 12.995}, "sites": [["Al", "12c", 0, 0, 0.1481], ["O", "18e", 0.3064, 0, 0.25]], "relaxed_in": "r²SCAN", "starting_structure": "a measured one from the Crystallography Open Database"}, "values": {"stable_charges": null, "transition_levels": null}, "ground_state": {"method": "r²SCAN", "program": "our DFT code", "energy_above_hull_meV_per_atom": 0, "magnetic_order": "none"}, "notes_on_the_results": {"notes": ["The defect's levels aren't settled, since at a charge of −1 a run didn't finish or didn't settle. The study goes on without counting those runs of the defect, so none of the numbers below is settled.", "As the Fermi level rises through the gap, the defect's charge goes from +3 to +2, then +1, then −1, then −2, then −3. (+3/+2) lies 2.17 eV above the valence-band top and 5.92 eV below the conduction-band bottom. (+2/+1) lies 3.41 eV above the valence-band top and 4.68 eV below the conduction-band bottom. (+1/−1) lies 7.43 eV above the valence-band top and 0.66 eV below the conduction-band bottom. It takes more than one electron at once (negative U), and there the charge 0 lies 0.17 eV higher. (−1/−2) lies 7.86 eV above the valence-band top and 0.24 eV below the conduction-band bottom. (−2/−3) lies 8.09 eV above the valence-band top and 0.01 eV below the conduction-band bottom.", "Counting from the valence-band top, the study from r²SCAN's energies, in the same gap, has (+3/+2) at 2.48 eV; (+2/+1) at 3.55 eV; (+1/−1) at 7.24 eV; (−1/−3) at 8.04 eV.", "At a charge of +3, it has 6 O at 1.87 Å and 2 Al at 2.27 Å. At a charge of +2, with one unpaired electron and 87% of the atoms' spin on one Co, it has 6 O at 1.90 to 2.03 Å and 2 Al at 2.24 Å. At a charge of +1, with two unpaired electrons and 91% of the atoms' spin on one Co, it has 6 O at 2.04 Å and 2 Al at 2.18 Å. At a charge of −1, it has 2 O at 1.81 to 1.84 Å and 1 Al at 2.06 Å. At a charge of −2, with one unpaired electron and 89% of the atoms' spin on one Co, it has 4 O at 2.02 to 2.46 Å and 4 Al at 2.16 to 2.29 Å, and one O atom has moved 1.3 Å away from it.", "The defect's own relaxation in HSE06 gained 0.05 eV at +4, 0.02 eV at +3, 0.01 eV at +2, 0.01 eV at +1, 0.01 eV at 0, 0.02 eV at −1, 0.03 eV at −2 and 0.04 eV at −3.", "At a charge of +2 the defect can capture an electron from the conduction-band bottom, which frees 4.68 eV. Its luminescence isn't settled, since its levels aren't, so these numbers are only for information. The atoms then move, by 1.4 amu^½ Å in mass-weighted distance, and give 1.73 eV to phonons, so the emission peaks at 2.95 eV. Of that relaxation, 0.51 eV is the correction for the cell's size, mostly for the ions' polarisation beyond it. The motion and its forces are only those within the cell. By the forces that set off that motion, the phonons' mean energy is 88 meV, and so the Huang–Rhys factor is 20. That makes the band 0.92 eV wide at half its height in the cold, and 0.95 eV at 300 K. The two states' parabolas cross 1.3 eV up, which is the classical barrier to capture without light. Any error in HSE06's gap passes into these energies.", "At a charge of −1 at least one starting structure didn't settle, or rearranged the whole cell, and is left out. Where Co has a partly filled d or f shell, its levels are less sure, since its starting structures and spins come from semilocal functionals, and a hybrid too can misplace such a shell. That near the conduction-band bottom, and at so high a charge, (−1/−2) and (−2/−3) may not lie in the gap at all, given the error of the correction for the cell's size.", "No functional gave this defect settled charges or levels, so there are none to compare. The defect wasn't calculated in DD-RSH-CAM.", "Across a series of dopants between the atoms in this crystal, r²SCAN, HSE06 and DD-RSH-CAM agree on the trend of the levels that all three give as values. Among 8 dopants, 30 pairs of those levels have the same charges and lie at least 5% of the gap apart in some functional, and all three put 30 of these pairs in the same order. That leaves out any level that one of them doesn't settle, on which they may agree less. On whether a dopant can turn positive, negative, both or neither anywhere in the gap, they agree for 8 of the 8 whose stable charges all three give."]}, "run_times": {"this_property": ["Our DFT code, r²SCAN single point (10 atoms, 100 k-points): 6 s on 4 vCPUs (Intel Xeon).", "Our DFT code, HSE06 single point with band energies (10 atoms, 4×4×4 k-mesh, bands at 1 k-point): 9 s on 16 vCPUs (AMD EPYC).", "Our DFT code, r²SCAN single point with band energies (10 atoms, 6×6×6 k-mesh, bands at 4 k-points): 5 s on 4 vCPUs (Intel Xeon).", "Our DFT code, r²SCAN DFPT Γ-point phonons, permittivity and Born charges with their ground state (10 atoms, 100 k-points, further k-points of its own for the field's response): 9 s on 16 vCPUs (AMD EPYC).", "pydefect, finite-size charge corrections, 42 runs: 1 to 3 s each on 4 vCPUs (AMD EPYC), summing to 90 s.", "Its runs, timed or not, include those on the perfect crystal, and the semilocal search for the defect's structures."]}}